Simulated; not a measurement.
{"formula": "Fe2CoGe", "space_group": "F-43m", "property": "dilute substitutional solute", "of": {"solute": "S"}, "method": {"name": "r²SCAN supercell, relaxed in a fixed cell and corrected for its strain", "program": "dft", "known_error": "In pure non-magnetic metals, plain r²SCAN missed 22 measured heats of solution by 0.13 eV on average and up to 0.5, 32 changes of volume by 0.6 Å³ and up to 3.8, with transition metals' the worst, and 18 bindings with a vacancy by 0.07 eV and up to 0.2, and all three heats at saturation were 0.3 to 0.7 eV too high; no compound was checked; no magnet was checked in this functional."}, "notes": ["One atom of S took the place of one of Ge or Fe or Co in a ferromagnetic supercell of 64 atoms that repeats every 9.9 Å, and the atoms were relaxed in the fixed cell. Each of four unlike sites was calculated.", "An element's sites are numbered in the order in which the structure lists them.", "The remaining notes are on the crystal's structure and ground state.", "r²SCAN puts the magnetic metals Cr, Fe and Co too low in energy beside many of their compounds, so one that has been made can seem unstable, most of all where that element is among its competing phases.", "r²SCAN can give a metal moments that are too large, or that the real one lacks, and can choose the wrong order."], "values": {"replaces": "Ge", "heat_of_solution_from_its_element_eV": 1.01, "chemical_potential_of_the_replaced_atom_for_that_heat_from_its_element_eV": -0.03, "heat_of_solution_at_saturation_eV": 2.02, "change_of_volume_Å3_per_solute_atom": -2.3}, "structure": {"cell": {"a": 5.692}, "sites": [["Fe", "4a", 0, 0, 0], ["Fe", "4c", 0.25, 0.25, 0.25], ["Co", "4b", 0.5, 0.5, 0.5], ["Ge", "4d", 0.75, 0.75, 0.75]], "relaxed_in": "r²SCAN", "starting_structure": "a calculated one from the Materials Cloud three-dimensional crystals database, as copied in the data set Massive Atomic Diversity"}, "ground_state": {"method": "r²SCAN", "program": "dft", "energy_above_hull_meV_per_atom": 47, "magnetic_order": "ferromagnetic"}, "notes_on_the_results": {"notes": ["Its heat of solution on Ge is 1.01 eV, counted from orthorhombic S₈ (space group Fddd). By these energies the host lies above a mixture of other phases, and so can't grow in equilibrium. The conditions that those would set stand in for its growth, and of them the one that favours the solute most is taken, with a chemical potential, counted from the element at 0 K, of −0.03 eV for Ge, in equilibrium with solid Fe₃Ge from the Materials Project, solid Co₂FeGe from the Materials Project and solid Fe₉Co₇ from the Materials Project. The heat would be 1.30 eV on Fe2, 1.73 eV on Fe1 and 1.78 eV on Co, in the growth that favours each. At saturation the heat on Ge is 2.02 eV, with chemical potentials, counted from the elements at 0 K, of −1.01 eV for S and −0.03 eV for Ge, in equilibrium with solid Fe₃Ge from the Materials Project, solid Co₂FeGe from the Materials Project, solid FeS from the Materials Project and solid Fe₉Co₇ from the Materials Project. The higher the heat at saturation, the less dissolves. The host lies 47 meV per atom above its competing phases of other formulas, and is taken as level with them for the chemical potentials, which is a convention: setting them by the host and some of those phases could move a heat by many times that much.", "With the S on Ge, relaxing moves the nearest atoms: 10 Fe by between 0.11 Å inwards and 0.05 Å outwards; 4 Co by 0.04 Å inwards. The S stays on the site, and as nearest neighbours has 10 Fe at 2.35 to 2.90 Å and 4 Co at 2.43 Å. By the cell's stress and the host's bulk modulus, each atom of S would shrink the crystal by 2.3 Å³, or 20% of a mean atom's volume. The S has next to no moment. It changes the crystal's net moment by +0.24 μB.", "On Fe2 the S would change the volume by +4.9 Å³, and has 4 Fe at 2.22 to 2.50 Å, 4 Co at 2.23 to 2.74 Å and 6 Ge at 2.72 to 3.25 Å. On Fe1 it would change the volume by +8.8 Å³, ends 0.57 Å off the site, and has 4 Fe at 2.18 to 2.59 Å and 3 Co at 2.47 Å. On Co it would change the volume by +10.0 Å³, and has 10 Fe at 2.43 to 2.80 Å and 4 Ge at 2.72 Å.", "No site between the atoms was calculated. Each cell was relaxed again after the S had been pushed 0.3 Å off its place, so that no symmetry could hold it. That lowered the cell's energy by 0.13 eV for the lone S on Fe2 and 0.12 eV for the lone S on Fe1, and the results above are for those forms. A lower form may still have been missed. Zero-point motion and the entropy of vibrations are left out."]}, "run_times": {"this_property": ["Choice of a supercell: 3 s on 16 vCPUs (AMD EPYC).", "r²SCAN single point (4 atoms, 3,456 k-points, spin-polarised): 16 s on 4 vCPUs (AMD EPYC).", "r²SCAN single point, 2 runs (4 atoms, 3,456 k-points, spin-polarised): 17 s each on 4 vCPUs (AMD EPYC).", "r²SCAN single point, 6 runs (64 atoms, 6×6×6 k-mesh, spin-polarised): 2.2 to 19 min each on 16 vCPUs (AMD EPYC), summing to 45 min.", "r²SCAN relaxation in a fixed cell, 14 runs (64 atoms, 3×3×3 k-mesh, spin-polarised): from 52 s (4 steps) to 6.6 min (6 steps) on 16 vCPUs (AMD EPYC), summing to 39 min.", "Together these used 23 vCPU-hours.", "Its runs, timed or not, include those on the perfect crystal, but not any shared ones behind its elements' energies and its competing phases."]}}